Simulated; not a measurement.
{"formula": "C14H14Mn2N2O16P2", "space_group": "P-1", "property": "band gap and magnetic moments under pressure", "method": {"name": "r²SCAN+rVV10, from cells of slightly less and more volume with the shape and atoms relaxed, at 0 K", "program": "dft", "known_error": "In our tests of r²SCAN on nine mostly stiff crystals without moments, the gap's dE/d ln V was on average 1.0 eV from the measured one and its dE/dP 7 meV per GPa, though a soft crystal's error per GPa can be many times that, and those tests say nothing of a magnet's slopes."}, "notes": ["Its molecules, chains or layers are only weakly bound to one another, so the modulus, and any slope per GPa, is rough.", "The remaining notes are on the crystal's structure and ground state.", "Without a U, the gap in r²SCAN+rVV10 of a compound with moments on an open d shell can be several times too narrow.", "r²SCAN+rVV10 can choose the wrong magnetic order, or give one to a crystal that really has none."], "values": {"gap_slope_with_pressure_meV_per_GPa": -71.4, "gap_slope_with_log_volume_eV": 2.43, "least_direct_gap_slope_with_log_volume_eV": 2.36, "log_moment_slope_with_log_volume": 0.02, "hydrostatic_bulk_modulus_GPa": 34.1}, "structure": {"cell": {"a": 5.988, "b": 6.634, "c": 12.915, "alpha": 92.47, "beta": 95.69, "gamma": 106.72}, "sites": [["N", "2i", 0.0303, 0.2708, 0.4119], ["H", "2i", 0.0036, 0.8144, 0.206], ["H", "2i", 0.1242, 0.8151, 0.7393], ["H", "2i", 0.1753, 0.3502, 0.5664], ["H", "2i", 0.1941, 0.3562, 0.3862], ["H", "2i", 0.1939, 0.8331, 0.3649], ["H", "2i", 0.3883, 0.0764, 0.9177], ["H", "2i", 0.5069, 0.0124, 0.6847], ["Mn", "2i", 0.2211, 0.4046, 0.0377], ["C", "2i", 0.0173, 0.268, 0.515], ["C", "2i", 0.1534, 0.8272, 0.6581], ["C", "2i", 0.1905, 0.8362, 0.4483], ["C", "2i", 0.3643, 0.936, 0.6252], ["C", "2i", 0.3651, 0.4387, 0.7997], ["C", "2i", 0.3876, 0.9423, 0.5186], ["C", "2i", 0.4151, 0.4797, 0.2584], ["P", "2i", 0.2522, 0.9187, 0.0898], ["O", "2i", 0.129, 0.9468, 0.1877], ["O", "2i", 0.1362, 0.703, 0.0316], ["O", "2i", 0.1752, 0.3451, 0.7472], ["O", "2i", 0.2204, 0.4214, 0.2022], ["O", "2i", 0.261, 0.0977, 0.0198], ["O", "2i", 0.4014, 0.4729, 0.8982], ["O", "2i", 0.4443, 0.479, 0.3557], ["O", "2i", 0.4911, 0.0673, 0.8618]], "relaxed_in": "r²SCAN+rVV10", "starting_structure": "a measured one from the Crystallography Open Database"}, "ground_state": {"method": "r²SCAN+rVV10", "program": "dft", "energy_above_hull_meV_per_atom": 143, "band_gap_eV": 0.34, "magnetic_order": "antiferromagnetic"}, "notes_on_the_results": {"notes": ["With 1% less and more volume (steps of 0.01 in ln V), and the shape and atoms relaxed, in the same magnetic order, the pressure changes by +0.35 and −0.33 GPa, which is a bulk modulus of 34.1 GPa. Each 1% of volume changes a by 0.53%, b by 0.38% and c by 0.21%, and the angles too.", "The r²SCAN+rVV10 gap changes by −24 meV when squeezed and by +24 meV when stretched, so dE/d ln V is 2.43 eV and dE/dP is −71.4 meV per GPa.", "The least direct gap changes by −24 meV when squeezed and by +24 meV when stretched, so its dE/d ln V is 2.36 eV and its dE/dP is −69.1 meV per GPa.", "The integral of the spin density's size, which is 0.20 μB per atom, changes by −0.02% when squeezed and by +0.02% when stretched, so d ln m/d ln V is 0.02."]}, "run_times": {"this_property": ["r²SCAN+rVV10 relaxation in a fixed cell, 11 runs (100 atoms, 40 k-points, spin-polarised): from 95 s (2 steps) to 4.3 min (8 steps) on 16 vCPUs (AMD EPYC), summing to 34 min.", "r²SCAN+rVV10 single point with band energies, 3 runs (100 atoms, 40 k-points, bands at 52 k-points, spin-polarised): 1.8 to 2.3 min each on 16 vCPUs (AMD EPYC), summing to 6.1 min.", "Together these used 11 vCPU-hours."]}}